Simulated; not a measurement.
{"pair": "Li–B", "atomic_numbers": [3, 5], "series": ["Short-range repulsion between Li and another atom", "Short-range repulsion between B and another atom"], "about": "The energy of two neutral atoms as they're pushed together, over that of the separate atoms in the same method. It sets how an ion scatters and slows in plasma etching, sputtering and implantation. Each value is that of the lowest electronic state found with the nuclei at rest. A real collision can be too fast to stay in that state, and can eject electrons, and in a solid the neighbours change the last few eV.", "method": "All-electron calculations in PySCF, spin-unrestricted, with scalar relativity (spin-free X2C), Gaussian nuclei, density fitting and no spin–orbit coupling. The basis is Dyall's uncontracted all-electron triple-zeta one, to which we added even-tempered diffuse functions, and d and f functions in its gaps. It has no counterpoise correction. Of the functionals, r²SCAN is the main one, and only ωB97M-V has a term for dispersion.", "search": "At each distance r²SCAN searched the spins and the numbers of filled σ, π, δ and φ orbitals, in the like double-zeta basis, with real orbitals and the symmetry C2v. It moved one electron at a time, tried the neighbouring distances' configurations and orbitals, and tried opposite spins on the two atoms. The other methods ranked up to twelve of its configurations within 2 eV of its lowest, in that basis. Its own lowest few and each of theirs were then run in the triple-zeta basis, where each method gives its lowest. They all start from r²SCAN's orbitals, so they can miss a state that it puts higher or lacks, as where Hartree–Fock would part the two spins further, or slide into another of the same symmetry. No solution's stability was tested, so one may be a saddle point, and too high. For each free atom, up to eight within 2 eV were run in every method. A d-block atom was also run from every high-spin filling of its s and d orbitals, and of their hybrids. Under about 100 eV, Hartree–Fock then made a like search of its own for the pair, and gives the lower of its two results. MP2 and CCSD(T) weren't run on that search's states.", "correlated_methods": "CCSD(T) is unrestricted MP2 in the triple-zeta basis, plus the difference between CCSD(T) and MP2 in the double-zeta one, without its highest empty orbitals. For the pair it's the lowest over the configurations that are lowest in r²SCAN, ωB97M-V or MP2. A run with an amplitude over 0.6 has broken down, and isn't counted, for the pair or for an atom. CCSD(T) also needs the same Hartree–Fock determinant in both bases. So under 100 eV it isn't given where a jump in the difference between their MP2 correlation energies suggests otherwise, as at about 0.2% of points. MP2 and CCSD(T) correlate all 8 electrons.", "formulas": "ZBL, Kr–C and Molière aren't calculations of this pair. They're the general screened Coulomb formulas that simulators of sputtering and implantation use, with the last two on Firsov's screening length, as in SDTrimSP's manual (Mutzke et al., report IPP 2019-02).", "numerical_checks": "A sample of 89 pairs was searched again, about twice as widely. Atoms with open d shells are the hardest to search, and there is one such atom in 39 of those pairs, and two in 14. Of the sample's 1845 distances, the second search was over 0.05 eV lower at 5 (at worst by 0.08 eV, for Mg–La at 2.2 Å, or 4% of its energy of 2.11 eV), and the first at 4 (at worst by 0.12 eV, for Br–Zr at 2 Å, or 7.1% of its energy of -1.67 eV). At 24 test geometries of 12 pairs, a much finer grid, exact integrals on the same density, and dropping fewer nearly dependent functions each moved r²SCAN's repulsion by at most 0.004 eV, and at most 0.7%.", "lab_check": "This sort of pair hasn't been checked against measurements, which we have only for pairs of noble gases. Pairs of noble gases missed our check against 26 curves of 14 pairs, which were fitted to the scattering of fast beams between 1954 and 1974, and mostly come from one review (Leonas, Sov. Phys. Usp. 15, 266 (1973)). At the middles of those curves, from 0.4 to 78 eV, r²SCAN's closest approach is off by a mean 5.4% (the mark was 5%, the signed mean is +3.7% and the worst 13%), CCSD(T)'s by 5.4% and the ZBL formula's by 9.7%. In its changes between pairs, of a mean 0.61 Å, r²SCAN is off by 21% (the mark was a third), with the right sign in 219 of the 222 over 0.1 Å.", "free_atoms_in_r²SCAN": {"Li": {"spin": 1, "highest_filled_level_eV": -3.26}, "B": {"spin": 1, "highest_filled_level_eV": -4.58}}, "energies_eV": [{"distance_Å": 0.05, "r²SCAN": 3294.3, "LDA": 3295.7, "PBE0": 3294.6, "ωB97M-V": 3294.0, "Hartree–Fock": 3296.7, "MP2": 3294.6, "CCSD(T)": 3294.9, "ZBL": 3172.3, "Kr–C": 3358.9, "Molière": 3205.7}, {"distance_Å": 0.07, "r²SCAN": 2136.3, "LDA": 2136.9, "PBE0": 2136.6, "ωB97M-V": 2136.1, "Hartree–Fock": 2138.9, "MP2": 2136.7, "CCSD(T)": 2137.0, "ZBL": 2035.5, "Kr–C": 2187.1, "Molière": 2080.6}, {"distance_Å": 0.1, "r²SCAN": 1313.6, "LDA": 1313.1, "PBE0": 1314.0, "ωB97M-V": 1313.7, "Hartree–Fock": 1316.6, "MP2": 1314.3, "CCSD(T)": 1314.6, "ZBL": 1228.3, "Kr–C": 1342.9, "Molière": 1277.8}, {"distance_Å": 0.125, "r²SCAN": 953.8, "LDA": 952.8, "PBE0": 954.3, "ωB97M-V": 954.2, "Hartree–Fock": 957.3, "MP2": 954.9, "CCSD(T)": 955.2, "ZBL": 876.2, "Kr–C": 969.4, "Molière": 923.9}, {"distance_Å": 0.15, "r²SCAN": 726.0, "LDA": 724.6, "PBE0": 726.6, "ωB97M-V": 726.6, "Hartree–Fock": 729.8, "MP2": 727.4, "CCSD(T)": 727.7, "ZBL": 655.1, "Kr–C": 732.8, "Molière": 699.7}, {"distance_Å": 0.2, "r²SCAN": 457.1, "LDA": 455.4, "PBE0": 457.7, "ωB97M-V": 457.8, "Hartree–Fock": 460.8, "MP2": 458.6, "CCSD(T)": 458.9, "ZBL": 401.0, "Kr–C": 458.6, "Molière": 438.9}, {"distance_Å": 0.25, "r²SCAN": 305.7, "LDA": 304.1, "PBE0": 306.2, "ωB97M-V": 306.2, "Hartree–Fock": 308.8, "MP2": 306.9, "CCSD(T)": 307.2, "ZBL": 265.4, "Kr–C": 310.7, "Molière": 297.9}, {"distance_Å": 0.3, "r²SCAN": 211.3, "LDA": 209.7, "PBE0": 211.5, "ωB97M-V": 211.5, "Hartree–Fock": 213.7, "MP2": 212.1, "CCSD(T)": 212.3, "ZBL": 184.8, "Kr–C": 221.9, "Molière": 213.4}, {"distance_Å": 0.35, "r²SCAN": 149.3, "LDA": 148.0, "PBE0": 149.6, "ωB97M-V": 149.5, "Hartree–Fock": 151.3, "MP2": 149.9, "CCSD(T)": 150.1, "ZBL": 133.5, "Kr–C": 164.5, "Molière": 159.0}, {"distance_Å": 0.4, "r²SCAN": 107.6, "LDA": 106.4, "PBE0": 107.8, "ωB97M-V": 107.8, "Hartree–Fock": 109.3, "MP2": 108.1, "CCSD(T)": 108.2, "ZBL": 99.09, "Kr–C": 125.4, "Molière": 122.2}, {"distance_Å": 0.45, "r²SCAN": 79.08, "LDA": 77.93, "PBE0": 79.27, "ωB97M-V": 79.22, "Hartree–Fock": 80.52, "MP2": 79.43, "CCSD(T)": 79.61, "ZBL": 75.23, "Kr–C": 97.62, "Molière": 96.28}, {"distance_Å": 0.5, "r²SCAN": 59.24, "LDA": 58.16, "PBE0": 59.42, "ωB97M-V": 59.39, "Hartree–Fock": 60.56, "MP2": 59.56, "CCSD(T)": 59.73, "ZBL": 58.17, "Kr–C": 77.34, "Molière": 77.36}, {"distance_Å": 0.6, "r²SCAN": 35.33, "LDA": 34.35, "PBE0": 35.49, "ωB97M-V": 35.51, "Hartree–Fock": 36.48, "MP2": 35.65, "CCSD(T)": 35.78, "ZBL": 36.36, "Kr–C": 50.51, "Molière": 52.3}, {"distance_Å": 0.7, "r²SCAN": 22.77, "LDA": 21.92, "PBE0": 22.93, "ωB97M-V": 22.99, "Hartree–Fock": 23.83, "MP2": 23.13, "CCSD(T)": 23.23, "ZBL": 23.82, "Kr–C": 34.35, "Molière": 37.01}, {"distance_Å": 0.8, "r²SCAN": 15.61, "LDA": 14.9, "PBE0": 15.76, "ωB97M-V": 15.87, "Hartree–Fock": 16.6, "MP2": 16.01, "CCSD(T)": 16.07, "ZBL": 16.18, "Kr–C": 24.09, "Molière": 27.04}, {"distance_Å": 0.9, "r²SCAN": 11.03, "LDA": 10.46, "PBE0": 11.18, "ωB97M-V": 11.31, "Hartree–Fock": 11.97, "MP2": 11.47, "CCSD(T)": 11.5, "ZBL": 11.3, "Kr–C": 17.32, "Molière": 20.22}, {"distance_Å": 1.0, "r²SCAN": 7.771, "LDA": 7.275, "PBE0": 7.903, "ωB97M-V": 8.04, "Hartree–Fock": 8.672, "MP2": 8.214, "CCSD(T)": 8.217, "ZBL": 8.083, "Kr–C": 12.72, "Molière": 15.38}, {"distance_Å": 1.1, "r²SCAN": 5.306, "LDA": 4.837, "PBE0": 5.406, "ωB97M-V": 5.522, "Hartree–Fock": 6.163, "MP2": 5.717, "CCSD(T)": 5.694, "ZBL": 5.888, "Kr–C": 9.497, "Molière": 11.85}, {"distance_Å": 1.2, "r²SCAN": 3.41, "LDA": 2.954, "PBE0": 3.481, "ωB97M-V": 3.569, "Hartree–Fock": 4.236, "MP2": 3.774, "CCSD(T)": 3.736, "ZBL": 4.357, "Kr–C": 7.2, "Molière": 9.226}, {"distance_Å": 1.3, "r²SCAN": 1.97, "LDA": 1.532, "PBE0": 2.025, "ωB97M-V": 2.091, "Hartree–Fock": 2.782, "MP2": 2.291, "CCSD(T)": 2.251, "ZBL": 3.267, "Kr–C": 5.529, "Molière": 7.24}, {"distance_Å": 1.4, "r²SCAN": 0.9, "LDA": 0.493, "PBE0": 0.957, "ωB97M-V": 1.009, "Hartree–Fock": 1.717, "MP2": 1.19, "CCSD(T)": 1.162, "ZBL": 2.477, "Kr–C": 4.293, "Molière": 5.719}, {"distance_Å": 1.5, "r²SCAN": 0.134, "LDA": -0.235, "PBE0": 0.204, "ωB97M-V": 0.247, "Hartree–Fock": 0.961, "MP2": 0.4, "CCSD(T)": 0.392, "ZBL": 1.897, "Kr–C": 3.366, "Molière": 4.543}, {"distance_Å": 1.6, "r²SCAN": -0.388, "LDA": -0.722, "PBE0": -0.303, "ωB97M-V": -0.266, "Hartree–Fock": 0.443, "MP2": -0.137, "CCSD(T)": -0.131, "ZBL": 1.466, "Kr–C": 2.661, "Molière": 3.626}, {"distance_Å": 1.8, "r²SCAN": -1.117, "LDA": -1.327, "PBE0": -0.983, "ωB97M-V": -0.894, "Hartree–Fock": -0.354, "MP2": -0.83, "CCSD(T)": -0.806, "ZBL": 0.896, "Kr–C": 1.699, "Molière": 2.337}], "closest_approach": {"about": "The turning point of a head-on collision with that energy in the centre-of-mass frame, by interpolating each method's energies.", "values": [{"energy_eV": 1, "distance_Å": {"r²SCAN": 1.389, "LDA": 1.347, "PBE0": 1.395, "ωB97M-V": 1.401, "Hartree–Fock": 1.494, "MP2": 1.421, "CCSD(T)": 1.418, "ZBL": 1.754, "Kr–C": 2.05, "Molière": 2.203}, "formulas'_errors_in_%_of_r²SCAN's_distance": {"ZBL": 26.3, "Kr–C": 47.6, "Molière": 58.6}, "of_the_methods_but_Hartree–Fock": {"spread_in_%_of_r²SCAN's_distance": 5.3, "against_ZBL": "all stop the atoms closer together"}}, {"energy_eV": 3, "distance_Å": {"r²SCAN": 1.226, "LDA": 1.197, "PBE0": 1.23, "ωB97M-V": 1.235, "Hartree–Fock": 1.283, "MP2": 1.249, "CCSD(T)": 1.246, "ZBL": 1.33, "Kr–C": 1.549, "Molière": 1.686}, "formulas'_errors_in_%_of_r²SCAN's_distance": {"ZBL": 8.5, "Kr–C": 26.3, "Molière": 37.5}, "of_the_methods_but_Hartree–Fock": {"spread_in_%_of_r²SCAN's_distance": 4.2, "against_ZBL": "all stop the atoms closer together"}}, {"energy_eV": 10, "distance_Å": {"r²SCAN": 0.928, "LDA": 0.913, "PBE0": 0.933, "ωB97M-V": 0.937, "Hartree–Fock": 0.956, "MP2": 0.941, "CCSD(T)": 0.942, "ZBL": 0.936, "Kr–C": 1.082, "Molière": 1.167}, "formulas'_errors_in_%_of_r²SCAN's_distance": {"ZBL": 0.8, "Kr–C": 16.5, "Molière": 25.8}, "of_the_methods_but_Hartree–Fock": {"spread_in_%_of_r²SCAN's_distance": 3.2, "against_ZBL": "they disagree on the sign"}}, {"energy_eV": 30, "distance_Å": {"r²SCAN": 0.635, "LDA": 0.629, "PBE0": 0.637, "ωB97M-V": 0.637, "Hartree–Fock": 0.644, "MP2": 0.638, "CCSD(T)": 0.639, "ZBL": 0.644, "Kr–C": 0.737, "Molière": 0.766}, "formulas'_errors_in_%_of_r²SCAN's_distance": {"ZBL": 1.4, "Kr–C": 16.0, "Molière": 20.5}, "of_the_methods_but_Hartree–Fock": {"spread_in_%_of_r²SCAN's_distance": 1.6, "against_ZBL": "all stop the atoms closer together"}}, {"energy_eV": 100, "distance_Å": {"r²SCAN": 0.4117, "LDA": 0.4097, "PBE0": 0.412, "ωB97M-V": 0.4119, "Hartree–Fock": 0.4142, "MP2": 0.4123, "CCSD(T)": 0.4126, "ZBL": 0.3984, "Kr–C": 0.445, "Molière": 0.4417}, "formulas'_errors_in_%_of_r²SCAN's_distance": {"ZBL": -3.2, "Kr–C": 8.1, "Molière": 7.3}, "of_the_methods_but_Hartree–Fock": {"spread_in_%_of_r²SCAN's_distance": 0.7, "against_ZBL": "all stop the atoms farther apart"}}, {"energy_eV": 300, "distance_Å": {"r²SCAN": 0.2525, "LDA": 0.2518, "PBE0": 0.2527, "ωB97M-V": 0.2527, "Hartree–Fock": 0.2538, "MP2": 0.253, "CCSD(T)": 0.2531, "ZBL": 0.2344, "Kr–C": 0.2549, "Molière": 0.249}, "formulas'_errors_in_%_of_r²SCAN's_distance": {"ZBL": -7.2, "Kr–C": 1.0, "Molière": -1.4}, "of_the_methods_but_Hartree–Fock": {"spread_in_%_of_r²SCAN's_distance": 0.5, "against_ZBL": "all stop the atoms farther apart"}}, {"energy_eV": 1000, "distance_Å": {"r²SCAN": 0.121, "LDA": 0.1209, "PBE0": 0.1211, "ωB97M-V": 0.121, "Hartree–Fock": 0.1213, "MP2": 0.1211, "CCSD(T)": 0.1211, "ZBL": 0.1147, "Kr–C": 0.1224, "Molière": 0.1185}, "formulas'_errors_in_%_of_r²SCAN's_distance": {"ZBL": -5.2, "Kr–C": 1.2, "Molière": -2.1}, "of_the_methods_but_Hartree–Fock": {"spread_in_%_of_r²SCAN's_distance": 0.2, "against_ZBL": "all stop the atoms farther apart"}}, {"energy_eV": 3000, "distance_Å": {"r²SCAN": 0.0539, "LDA": 0.0539, "PBE0": 0.0539, "ωB97M-V": 0.0539, "Hartree–Fock": 0.0539, "MP2": 0.0539, "CCSD(T)": 0.0539, "ZBL": 0.0522, "Kr–C": 0.0547, "Molière": 0.0527}, "formulas'_errors_in_%_of_r²SCAN's_distance": {"ZBL": -3.0, "Kr–C": 1.6, "Molière": -2.1}, "of_the_methods_but_Hartree–Fock": {"spread_in_%_of_r²SCAN's_distance": 0.0, "against_ZBL": "all stop the atoms farther apart"}}]}, "momentum_transfer_cross_section": {"about": "The classical scattering integral of 1 − cos θ over the impact area, at that energy in the centre-of-mass frame, by our own quadrature. A calculated curve counts only where it's positive, so the pair's attraction is left out. The nuclear stopping is the energy that the moving atom loses to one at rest, integrated over the impact area, and so is that area times half its loss in a head-on collision. It's for the elements' mean masses, and leaves out electronic stopping.", "values": [{"energy_eV": 100, "area_Å²": {"r²SCAN": 0.726, "LDA": 0.716, "PBE0": 0.727, "ωB97M-V": 0.727, "Hartree–Fock": 0.737, "MP2": 0.729, "CCSD(T)": 0.73, "ZBL": 0.707, "Kr–C": 0.905, "Molière": 0.931}, "formulas'_errors_in_%_of_r²SCAN's_area": {"ZBL": -2.5, "Kr–C": 24.7, "Molière": 28.3}, "nuclear_stopping": {"Li on B": {"energy_in_the_laboratory_eV": 164, "eV_Å²": {"r²SCAN": 56.7, "ZBL": 55.3}}, "B on Li": {"energy_in_the_laboratory_eV": 256, "eV_Å²": {"r²SCAN": 88.4, "ZBL": 86.1}}}}, {"energy_eV": 300, "area_Å²": {"r²SCAN": 0.301, "LDA": 0.299, "PBE0": 0.302, "ωB97M-V": 0.302, "Hartree–Fock": 0.305, "MP2": 0.302, "CCSD(T)": 0.303, "ZBL": 0.27, "Kr–C": 0.329, "Molière": 0.32}, "formulas'_errors_in_%_of_r²SCAN's_area": {"ZBL": -10.4, "Kr–C": 9.2, "Molière": 6.2}, "nuclear_stopping": {"Li on B": {"energy_in_the_laboratory_eV": 493, "eV_Å²": {"r²SCAN": 70.7, "ZBL": 63.3}}, "B on Li": {"energy_in_the_laboratory_eV": 767, "eV_Å²": {"r²SCAN": 110.0, "ZBL": 98.7}}}}, {"energy_eV": 1000, "area_Å²": {"r²SCAN": 0.0864, "LDA": 0.0861, "PBE0": 0.0865, "ωB97M-V": 0.0865, "Hartree–Fock": 0.0871, "MP2": 0.0867, "CCSD(T)": 0.0867, "ZBL": 0.0756, "Kr–C": 0.0882, "Molière": 0.0838}, "formulas'_errors_in_%_of_r²SCAN's_area": {"ZBL": -12.5, "Kr–C": 2.1, "Molière": -3.1}, "nuclear_stopping": {"Li on B": {"energy_in_the_laboratory_eV": 1642, "eV_Å²": {"r²SCAN": 67.6, "ZBL": 59.1}}, "B on Li": {"energy_in_the_laboratory_eV": 2558, "eV_Å²": {"r²SCAN": 105.0, "ZBL": 92.1}}}}, {"energy_eV": 3000, "area_Å²": {"r²SCAN": 0.0208, "LDA": 0.0208, "PBE0": 0.0209, "ωB97M-V": 0.0208, "Hartree–Fock": 0.0209, "MP2": 0.0209, "CCSD(T)": 0.0209, "ZBL": 0.0189, "Kr–C": 0.0214, "Molière": 0.02}, "formulas'_errors_in_%_of_r²SCAN's_area": {"ZBL": -9.2, "Kr–C": 2.8, "Molière": -3.8}, "nuclear_stopping": {"Li on B": {"energy_in_the_laboratory_eV": 4926, "eV_Å²": {"r²SCAN": 48.9, "ZBL": 44.4}}, "B on Li": {"energy_in_the_laboratory_eV": 7673, "eV_Å²": {"r²SCAN": 76.2, "ZBL": 69.1}}}}]}, "electronic_states": {"about": "In r²SCAN. The screening is the energy as a share of the bare nuclei's repulsion. The spin is the excess of electrons with one spin over those with the other, or 2S. Where S² is well over S(S + 1), the determinant mixes several spin states, and its spin needn't be the true ground state's. Other methods' spins are given where their lowest configuration's differs. A dipole is positive if the second atom's end is. The next configuration's energy is over the lowest's, and is given only where one that was run lies within 1 eV. It has to differ in its numbers of σ, π, δ or φ electrons, or of doubly filled orbitals.", "values": [{"distance_Å": 0.05, "screening": 0.763, "electrons": "6 σ, 2 π", "spin": 2, "S²": 2.01, "highest_filled_level_eV": -9.33, "dipole_D": -0.05, "starts_tried": 7}, {"distance_Å": 0.07, "screening": 0.692, "electrons": "6 σ, 2 π", "spin": 2, "S²": 2.01, "highest_filled_level_eV": -10.63, "dipole_D": -0.11, "starts_tried": 7}, {"distance_Å": 0.1, "screening": 0.608, "electrons": "6 σ, 2 π", "spin": 2, "S²": 2.01, "highest_filled_level_eV": -11.0, "dipole_D": -0.23, "starts_tried": 7}, {"distance_Å": 0.125, "screening": 0.552, "electrons": "6 σ, 2 π", "spin": 2, "S²": 2.01, "highest_filled_level_eV": -10.56, "dipole_D": -0.36, "starts_tried": 7}, {"distance_Å": 0.15, "screening": 0.504, "electrons": "6 σ, 2 π", "spin": 2, "S²": 2.01, "highest_filled_level_eV": -10.15, "dipole_D": -0.5, "starts_tried": 7}, {"distance_Å": 0.2, "screening": 0.423, "electrons": "6 σ, 2 π", "spin": 2, "S²": 2.01, "highest_filled_level_eV": -9.59, "dipole_D": -0.78, "starts_tried": 7}, {"distance_Å": 0.25, "screening": 0.354, "electrons": "6 σ, 2 π", "spin": 2, "S²": 2.01, "highest_filled_level_eV": -8.91, "dipole_D": -1.05, "starts_tried": 7}, {"distance_Å": 0.3, "screening": 0.293, "electrons": "6 σ, 2 π", "spin": 2, "S²": 2.01, "highest_filled_level_eV": -8.2, "dipole_D": -1.3, "starts_tried": 8}, {"distance_Å": 0.35, "screening": 0.242, "electrons": "6 σ, 2 π", "spin": 2, "S²": 2.02, "highest_filled_level_eV": -7.7, "dipole_D": -1.55, "starts_tried": 8}, {"distance_Å": 0.4, "screening": 0.199, "electrons": "6 σ, 2 π", "spin": 2, "S²": 2.02, "highest_filled_level_eV": -7.31, "dipole_D": -1.8, "starts_tried": 8}, {"distance_Å": 0.45, "screening": 0.165, "electrons": "6 σ, 2 π", "spin": 2, "S²": 2.02, "highest_filled_level_eV": -7.01, "dipole_D": -2.06, "starts_tried": 8}, {"distance_Å": 0.5, "screening": 0.137, "electrons": "6 σ, 2 π", "spin": 2, "S²": 2.02, "highest_filled_level_eV": -6.77, "dipole_D": -2.31, "starts_tried": 8}, {"distance_Å": 0.6, "screening": 0.0981, "electrons": "6 σ, 2 π", "spin": 2, "S²": 2.02, "highest_filled_level_eV": -6.41, "dipole_D": -2.8, "starts_tried": 8}, {"distance_Å": 0.7, "screening": 0.0738, "electrons": "6 σ, 2 π", "spin": 2, "S²": 2.03, "highest_filled_level_eV": -6.2, "dipole_D": -3.22, "starts_tried": 8}, {"distance_Å": 0.8, "screening": 0.0578, "electrons": "6 σ, 2 π", "spin": 2, "S²": 2.04, "highest_filled_level_eV": -6.14, "dipole_D": -3.5, "starts_tried": 9}, {"distance_Å": 0.9, "screening": 0.046, "electrons": "6 σ, 2 π", "spin": 2, "S²": 2.06, "highest_filled_level_eV": -6.22, "dipole_D": -3.58, "starts_tried": 9}, {"distance_Å": 1.0, "screening": 0.036, "electrons": "6 σ, 2 π", "spin": 2, "S²": 2.07, "highest_filled_level_eV": -5.97, "dipole_D": -3.53, "starts_tried": 9}, {"distance_Å": 1.1, "screening": 0.027, "electrons": "6 σ, 2 π", "spin": 2, "S²": 2.08, "highest_filled_level_eV": -5.46, "dipole_D": -3.43, "starts_tried": 8}, {"distance_Å": 1.2, "screening": 0.0189, "electrons": "6 σ, 2 π", "spin": 2, "S²": 2.07, "highest_filled_level_eV": -5.02, "dipole_D": -3.37, "starts_tried": 10}, {"distance_Å": 1.3, "screening": 0.0119, "electrons": "6 σ, 2 π", "spin": 2, "S²": 2.05, "highest_filled_level_eV": -4.67, "dipole_D": -3.37, "starts_tried": 11}, {"distance_Å": 1.4, "screening": 0.00583, "electrons": "6 σ, 2 π", "spin": 2, "S²": 2.02, "highest_filled_level_eV": -4.38, "dipole_D": -3.46, "starts_tried": 11}, {"distance_Å": 1.5, "screening": 0.000932, "electrons": "6 σ, 2 π", "spin": 2, "S²": 2.01, "highest_filled_level_eV": -4.16, "dipole_D": -3.64, "next_configuration_eV": 0.56, "starts_tried": 11}, {"distance_Å": 1.6, "screening": -0.00288, "electrons": "6 σ, 2 π", "spin": 2, "S²": 2.01, "highest_filled_level_eV": -3.97, "dipole_D": -3.89, "next_configuration_eV": 0.23, "starts_tried": 13}, {"distance_Å": 1.8, "screening": -0.00931, "electrons": "7 σ, 1 π", "spin": 2, "S²": 2.01, "highest_filled_level_eV": -3.53, "dipole_D": -5.29, "next_configuration_eV": 0.2, "starts_tried": 13}]}, "convergence_with_the_basis": [{"distance_Å": 0.05, "r²SCAN_eV": {"double_zeta": 3294.8, "triple_zeta": 3294.3, "quadruple_zeta": 3294.2}, "triple_over_quadruple_in_%": 0.0}, {"distance_Å": 0.25, "r²SCAN_eV": {"double_zeta": 306.4, "triple_zeta": 305.7, "quadruple_zeta": 305.7}, "triple_over_quadruple_in_%": 0.0}, {"distance_Å": 0.6, "r²SCAN_eV": {"double_zeta": 35.7, "triple_zeta": 35.33, "quadruple_zeta": 35.32}, "triple_over_quadruple_in_%": 0.0}, {"distance_Å": 1.2, "r²SCAN_eV": {"double_zeta": 3.484, "triple_zeta": 3.41, "quadruple_zeta": 3.41}, "triple_over_quadruple_in_%": 0.0}], "against_VASP": {"about": "How close VASP's PAW files can come. These are other runs than those above: r²SCAN without spin and with Fermi smearing of 0.3 eV, for the pair and its atoms, so that both codes treat spin and occupations alike. The values are free energies. VASP had its PBE-made files, a cubic box of 11 Å and the stated cutoff. Its error is against PySCF with all electrons, and includes those of its frozen cores, its overlapping spheres, its cutoff and its box, and that of PySCF's basis. The box's reached 3.5% in tests with Cs, at 3 eV. VASP's error is given as a percentage only where the all-electron repulsion is over 3 eV. A null is a run that didn't converge or finish, as VASP's may not where its spheres overlap far.", "values": [{"distance_Å": 0.3, "all_electrons_eV": 212.9, "VASP_eV": {"Li and B at 400 eV": 88.81, "Li_sv and B at 500 eV": 199.0, "Li_AE_GW and B_h_GW at 900 eV": null}, "error_in_%": {"Li and B at 400 eV": -58.3, "Li_sv and B at 500 eV": -6.5}}, {"distance_Å": 0.35, "all_electrons_eV": 150.9, "VASP_eV": {"Li and B at 400 eV": 69.6, "Li_sv and B at 500 eV": 138.0, "Li_AE_GW and B_h_GW at 900 eV": null}, "error_in_%": {"Li and B at 400 eV": -53.9, "Li_sv and B at 500 eV": -8.5}}, {"distance_Å": 0.4, "all_electrons_eV": 109.1, "VASP_eV": {"Li and B at 400 eV": 55.84, "Li_sv and B at 500 eV": 93.59, "Li_AE_GW and B_h_GW at 900 eV": null}, "error_in_%": {"Li and B at 400 eV": -48.8, "Li_sv and B at 500 eV": -14.3}}, {"distance_Å": 0.45, "all_electrons_eV": 80.54, "VASP_eV": {"Li and B at 400 eV": 45.76, "Li_sv and B at 500 eV": 59.0, "Li_AE_GW and B_h_GW at 900 eV": 51.05}, "error_in_%": {"Li and B at 400 eV": -43.2, "Li_sv and B at 500 eV": -26.8, "Li_AE_GW and B_h_GW at 900 eV": -36.6}}, {"distance_Å": 0.5, "all_electrons_eV": 60.65, "VASP_eV": {"Li and B at 400 eV": 38.24, "Li_sv and B at 500 eV": 31.4, "Li_AE_GW and B_h_GW at 900 eV": 44.96}, "error_in_%": {"Li and B at 400 eV": -37.0, "Li_sv and B at 500 eV": -48.2, "Li_AE_GW and B_h_GW at 900 eV": -25.9}}, {"distance_Å": 0.6, "all_electrons_eV": 36.63, "VASP_eV": {"Li and B at 400 eV": 28.07, "Li_sv and B at 500 eV": 0.115, "Li_AE_GW and B_h_GW at 900 eV": 32.72}, "error_in_%": {"Li and B at 400 eV": -23.4, "Li_sv and B at 500 eV": -99.7, "Li_AE_GW and B_h_GW at 900 eV": -10.7}}, {"distance_Å": 0.7, "all_electrons_eV": 23.98, "VASP_eV": {"Li and B at 400 eV": 21.49, "Li_sv and B at 500 eV": -3.79, "Li_AE_GW and B_h_GW at 900 eV": 23.19}, "error_in_%": {"Li and B at 400 eV": -10.4, "Li_sv and B at 500 eV": -115.8, "Li_AE_GW and B_h_GW at 900 eV": -3.3}}, {"distance_Å": 0.8, "all_electrons_eV": 16.72, "VASP_eV": {"Li and B at 400 eV": 16.55, "Li_sv and B at 500 eV": 1.368, "Li_AE_GW and B_h_GW at 900 eV": 16.63}, "error_in_%": {"Li and B at 400 eV": -1.0, "Li_sv and B at 500 eV": -91.8, "Li_AE_GW and B_h_GW at 900 eV": -0.5}}, {"distance_Å": 0.9, "all_electrons_eV": 12.04, "VASP_eV": {"Li and B at 400 eV": 12.47, "Li_sv and B at 500 eV": 5.513, "Li_AE_GW and B_h_GW at 900 eV": 12.07}, "error_in_%": {"Li and B at 400 eV": 3.6, "Li_sv and B at 500 eV": -54.2, "Li_AE_GW and B_h_GW at 900 eV": 0.2}}, {"distance_Å": 1.0, "all_electrons_eV": 8.668, "VASP_eV": {"Li and B at 400 eV": 9.085, "Li_sv and B at 500 eV": 6.8, "Li_AE_GW and B_h_GW at 900 eV": 8.697}, "error_in_%": {"Li and B at 400 eV": 4.8, "Li_sv and B at 500 eV": -21.5, "Li_AE_GW and B_h_GW at 900 eV": 0.3}}, {"distance_Å": 1.1, "all_electrons_eV": 6.085, "VASP_eV": {"Li and B at 400 eV": 6.368, "Li_sv and B at 500 eV": 5.696, "Li_AE_GW and B_h_GW at 900 eV": 6.103}, "error_in_%": {"Li and B at 400 eV": 4.6, "Li_sv and B at 500 eV": -6.4, "Li_AE_GW and B_h_GW at 900 eV": 0.3}}, {"distance_Å": 1.2, "all_electrons_eV": 4.087, "VASP_eV": {"Li and B at 400 eV": 4.264, "Li_sv and B at 500 eV": 4.101, "Li_AE_GW and B_h_GW at 900 eV": 4.099}, "error_in_%": {"Li and B at 400 eV": 4.3, "Li_sv and B at 500 eV": 0.3, "Li_AE_GW and B_h_GW at 900 eV": 0.3}}, {"distance_Å": 1.3, "all_electrons_eV": 2.569, "VASP_eV": {"Li and B at 400 eV": 2.683, "Li_sv and B at 500 eV": 2.648, "Li_AE_GW and B_h_GW at 900 eV": 2.582}}]}, "run_times": ["a free atom's levels in PySCF, in r²SCAN and then Hartree–Fock, to choose its frozen core, 2 runs (1 atoms): 2 to 3 s each on 16 vCPUs (AMD EPYC).", "all-electron runs of a free atom in PySCF: a search of its configurations in r²SCAN, and then LDA, PBE0, ωB97M-V, Hartree–Fock, MP2 and CCSD(T), 2 runs (1 atoms): 6 to 7 s each on 16 vCPUs (AMD EPYC).", "all-electron runs of the pair at each distance in PySCF: a search of its configurations in r²SCAN, and then LDA, PBE0, ωB97M-V, Hartree–Fock, MP2 and CCSD(T) (2 atoms): 204 s on 16 vCPUs (AMD EPYC).", "a search of the pair's configurations, in all-electron Hartree–Fock in PySCF (2 atoms): 14 s on 16 vCPUs (AMD EPYC).", "all-electron r²SCAN single points without spin in PySCF, of the pair and its atoms (2 atoms): 14 s on 16 vCPUs (AMD EPYC)."]}